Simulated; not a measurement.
{"formula": "CuInTeS", "space_group": "R3m", "property": "band gap", "method": {"name": "HSE06, without phonons or spin–orbit coupling, but for the values that name the coupling", "program": "dft", "known_error": "In our tests HSE06 closed several narrow gaps, of up to 0.3 eV, and an optical one of 0.75 eV. A zero can also be false where the real crystal has a lower symmetry."}, "notes": ["The calculation keeps the crystal's symmetry, so it could miss a gap that needs orbitals or charges to order, or atoms to pair.", "The remaining notes are on the crystal's structure and ground state.", "r²SCAN+rVV10 puts Cu's and Ag's filled d levels too high, so such a compound's gap is typically 0.6 to 1.1 eV too narrow, and can close."], "structure": {"cell": {"a": 4.188, "c": 20.178}, "sites": [["Cu", "3a", 0, 0, 0], ["In", "3a", 0, 0, 0.4963], ["Te", "3a", 0, 0, 0.6319], ["S", "3a", 0, 0, 0.114]], "relaxed_in": "r²SCAN+rVV10", "starting_structure": "a calculated one from the Alexandria database"}, "values": {"band_gap_eV": 0.0, "band_gap_with_spin_orbit_eV": 0.0}, "ground_state": {"method": "r²SCAN+rVV10", "program": "dft", "energy_above_hull_meV_per_atom": 102, "band_gap_eV": 0.0, "band_gap_with_spin_orbit_eV": 0.0, "magnetic_order": "none"}, "notes_on_the_results": {"notes": ["The valence and conduction bands overlap, by at least 0.30 eV.", "When HSE06 is made self-consistent with spin–orbit coupling, any gap is still under 0.05 eV."]}, "run_times": {"this_property": ["HSE06 single point with band energies (4 atoms, 196 k-points, bands at 6 k-points): 97 s on 16 vCPUs (AMD EPYC).", "HSE06 single point (4 atoms, 196 k-points): 36 s on 16 vCPUs (AMD EPYC).", "HSE06+SOC single point with band energies (4 atoms, 196 k-points, bands at 2 k-points): 3.6 min on 16 vCPUs (AMD EPYC).", "Together these used 93 vCPU-minutes."]}}